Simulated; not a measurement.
{"material": "amorphous Ge₂₁In₂₀P₁₂Se₄₇", "family": "selector and phase-change alloys", "design": {"base": "Se", "second": "P", "second_percent": 12, "third": "In", "third_percent": 20, "fourth": "Ge", "fourth_percent": 21}, "nominal_atomic_percent": {"Ge": 21.0, "In": 20.0, "P": 12.0, "Se": 47.0}, "method": "One cell of this glass, which learned potentials quenched from the melt and DFT then relaxed. One cell's values scatter about the glass's. The melts were cooled under a load, which was chosen to bring six trial glasses near their measured densities. So fast a quench leaves more disorder than a real glass has, and the composition may really crystallise or unmix. VASP then calculated the cells in r²SCAN+rVV10 at one k-point, without spin. A cell counts as relaxed if no force is over 0.15 eV/Å. A learned potential proposes how the ions follow a strain or a field, and directions in which it slides are pinned. That can leave one cell's modulus a fifth too high. The moduli are Voigt's averages, an upper bound. Neighbours are counted within 0.4 Å of the sum of their covalent radii but not across four-membered rings, and their means are over the atoms. The mean bond length averages each kind of bond's median. The formation energy is from the elements' crystals and molecules, whose runs had their own cutoff and k-meshes, with no correction. The electrons' responses are plain r²SCAN's. The spectrum is of independent electrons on a finer mesh, with the empty bands raised by HSE06's shift. Tauc's line is fitted where α is 100,000 to 400,000 per cm. The index is at 1550 nm, from that spectrum alone. The index leaves out the defects' absorption, below the Tauc gap or under 0.25 eV in r²SCAN. A nearly gapless cell's index can be a fifth from the others'.", "check_against_measurements": {"summary": "Against measurements on chalcogenide films and glasses, this method's mean error, and its root-mean-square error in a change, were: density 3% low and 4% (32 cases, and 1 with no value); Young's modulus 14% low and 20% (32 cases); index 7% high and 11% (18 cases); dielectric constant κ 4% high and 24% (8 cases, and 2 with no value); Tauc gap 22% low and 29% (27 cases). Over amorphous materials of all sorts, they were 1% high and 2% for 50 bond lengths, and 1% high and 13% for 53 coordination numbers. Between like materials the Tauc gap did no better than predicting no change. There were too few cases to judge dielectric constant κ. No formation energy or thermal conductivity was compared.", "properties": {"density": {"bar": "met", "least_change_taken_as_resolved": "10%"}, "Young's modulus": {"bar": "missed, with an error in a change of 20%, against a bar of 13% and 44% for predicting no change", "least_change_taken_as_resolved": "22%"}, "refractive index": {"bar": "missed, with an error in a change of 11%, against a bar of 3.5% and 22% for predicting no change", "least_change_taken_as_resolved": "13%"}, "mean bond length": {"bar": "missed, with an error in a change of 2.7% among films, against a bar of 2% and 22% for predicting no change", "least_change_taken_as_resolved": "4%"}, "mean coordination number": {"bar": "missed, with an error in a change of 13% (15% among films), against a bar of 10% and 69% for predicting no change", "least_change_taken_as_resolved": "17%"}}, "failed": {"Tauc gap, between like materials": "an error in a change of 29%, against a bar of 9% and 24% for predicting no change"}}, "atoms_in_the_cell": {"Ge": 21, "In": 20, "P": 12, "Se": 47}, "density_g_per_cm3": 4.952, "youngs_modulus_gpa": 34.585, "mean_coordination": 3.5, "mean_bond_length_angstrom": 2.59, "formation_energy_ev_per_atom": -0.306, "static_dielectric_constant": 18.305, "refractive_index": 3.182, "tauc_gap_ev": 1.109, "bulk_modulus_gpa": 26.787, "shear_modulus_gpa": 13.459, "electronic_dielectric_constant": 9.3, "hse06_gap_between_levels_at_gamma_ev": 1.328, "failures": [], "structure_from_the_learned_potential": {"cubic_cell_side_angstrom": 13.872, "positions_angstrom": {"Ge": [[10.259, 0.125, 13.772], [3.749, 13.417, 11.537], [3.838, 11.347, 4.679], [7.676, 12.379, 2.25], [0.695, 4.721, 2.032], [6.159, 8.578, 2.69], [9.825, 8.299, 4.86], [6.358, 5.153, 6.648], [13.057, 10.612, 0.17], [9.925, 6.343, 12.009], [1.047, 10.245, 6.517], [9.756, 4.668, 0.183], [12.161, 2.953, 7.771], [7.163, 5.332, 4.348], [0.503, 12.93, 8.992], [6.979, 7.005, 13.666], [6.666, 11.05, 4.852], [7.642, 7.184, 11.377], [4.23, 3.875, 6.67], [13.174, 7.524, 4.381], [13.045, 5.52, 9.719]], "In": [[1.006, 9.301, 10.165], [1.922, 5.1, 12.515], [4.099, 12.766, 1.209], [0.952, 4.292, 5.598], [0.836, 12.113, 2.903], [4.998, 9.682, 12.212], [2.091, 3.003, 9.263], [5.325, 2.85, 1.832], [8.346, 9.914, 7.637], [11.914, 9.984, 8.385], [6.586, 1.596, 9.202], [11.175, 10.817, 4.107], [8.582, 2.387, 6.122], [10.222, 13.082, 7.73], [5.399, 6.169, 10.382], [7.047, 13.815, 12.631], [10.254, 2.267, 11.047], [11.556, 4.341, 4.136], [2.834, 0.892, 3.828], [4.272, 9.093, 7.82]], "P": [[9.413, 6.008, 4.061], [11.977, 6.508, 2.362], [9.38, 9.675, 0.148], [9.801, 6.433, 1.918], [8.37, 8.108, 1.435], [12.926, 5.608, 0.598], [11.349, 8.269, 11.661], [9.738, 11.087, 1.809], [11.385, 12.316, 1.078], [11.418, 8.809, 13.81], [13.355, 7.361, 11.486], [0.426, 7.065, 13.451]], "Se": [[7.464, 3.027, 3.884], [11.589, 0.923, 9.226], [12.593, 5.654, 6.123], [3.329, 3.426, 4.472], [1.691, 12.908, 5.27], [6.364, 11.585, 0.27], [10.632, 4.885, 10.21], [13.639, 2.931, 3.272], [11.973, 13.297, 2.996], [7.235, 9.489, 10.895], [5.228, 0.075, 3.35], [7.767, 0.234, 7.314], [0.546, 2.086, 7.156], [4.618, 0.98, 13.267], [11.072, 2.053, 5.583], [0.187, 3.694, 11.045], [4.261, 1.828, 7.888], [2.549, 5.276, 7.624], [2.347, 11.231, 8.473], [11.691, 1.852, 13.18], [3.959, 4.15, 11.106], [3.017, 8.934, 5.577], [10.038, 7.968, 7.275], [1.699, 0.25, 1.485], [1.407, 6.417, 3.593], [6.038, 11.015, 7.416], [9.026, 11.686, 5.507], [5.683, 13.02, 10.253], [13.32, 9.915, 2.636], [1.77, 0.545, 10.743], [6.11, 7.097, 7.943], [8.387, 0.747, 1.254], [7.649, 2.447, 11.406], [7.91, 4.045, 8.024], [9.777, 11.108, 9.426], [7.286, 4.716, 0.24], [12.305, 11.837, 6.504], [2.489, 3.841, 0.845], [13.208, 11.289, 10.553], [0.009, 8.315, 7.907], [9.409, 12.9, 11.914], [3.528, 8.254, 10.253], [5.421, 6.223, 3.062], [7.356, 8.579, 4.961], [3.008, 11.383, 12.539], [3.141, 10.592, 2.436], [4.725, 7.731, 0.083]]}}, "structure_relaxed_by_dft": {"cubic_cell_side_angstrom": 13.839, "positions_angstrom": {"Ge": [[10.361, 0.12, 13.807], [3.819, 13.487, 11.605], [3.594, 10.817, 4.499], [7.814, 12.361, 2.309], [0.646, 4.636, 2.053], [6.247, 8.718, 2.782], [9.791, 8.365, 4.889], [6.361, 5.267, 6.658], [13.091, 10.548, 0.219], [9.912, 6.37, 12.001], [0.788, 9.971, 6.474], [9.656, 4.627, 0.24], [12.253, 2.781, 7.86], [7.253, 5.491, 4.392], [0.358, 12.815, 9.071], [6.977, 7.086, 13.663], [5.995, 11.493, 4.632], [7.633, 7.248, 11.337], [4.246, 3.942, 6.651], [12.841, 7.094, 4.477], [12.975, 5.431, 9.617]], "In": [[0.904, 9.168, 10.107], [1.937, 5.099, 12.463], [4.198, 12.608, 1.225], [0.808, 4.101, 5.563], [0.764, 12.094, 2.883], [5.062, 9.772, 12.193], [2.128, 2.966, 9.231], [5.284, 3.185, 1.907], [8.199, 10.406, 7.106], [11.607, 9.904, 8.523], [6.67, 1.721, 9.226], [11.21, 10.739, 4.258], [8.633, 2.452, 6.165], [10.354, 13.288, 7.373], [5.344, 6.262, 10.384], [7.149, 13.75, 12.609], [10.372, 2.254, 11.126], [11.159, 3.65, 3.411], [2.94, 0.787, 3.948], [4.269, 9.227, 7.776]], "P": [[9.515, 6.081, 4.145], [11.929, 6.835, 2.168], [9.406, 9.693, 0.117], [9.794, 6.415, 2.002], [8.41, 8.127, 1.449], [12.832, 5.553, 0.612], [11.335, 8.276, 11.475], [9.824, 11.002, 1.824], [11.448, 12.264, 1.141], [11.419, 8.817, 13.637], [13.289, 7.255, 11.391], [0.367, 7.019, 13.363]], "Se": [[7.482, 3.143, 3.946], [11.68, 0.819, 9.37], [12.225, 5.118, 5.821], [3.336, 3.367, 4.491], [1.862, 12.58, 5.266], [6.465, 11.509, 0.271], [10.584, 4.842, 10.228], [0.021, 2.721, 3.299], [12.044, 13.285, 3.044], [7.249, 9.551, 10.784], [5.376, 13.764, 3.546], [7.734, 0.326, 7.332], [0.648, 1.891, 7.168], [4.74, 1.008, 13.377], [11.117, 1.669, 5.834], [0.202, 3.667, 10.999], [4.338, 1.901, 7.89], [2.44, 5.241, 7.55], [2.106, 11.044, 8.42], [11.797, 1.884, 13.289], [3.991, 4.151, 11.062], [3.059, 8.681, 5.521], [9.771, 8.177, 7.345], [1.904, 0.206, 1.545], [1.243, 6.345, 3.641], [5.717, 11.382, 7.223], [9.097, 12.124, 5.188], [5.741, 13.06, 10.296], [13.311, 9.831, 2.696], [1.838, 0.55, 10.708], [6.099, 7.208, 7.971], [8.468, 0.767, 1.29], [7.756, 2.416, 11.493], [7.926, 4.161, 8.059], [9.497, 11.431, 9.135], [7.173, 4.756, 0.162], [12.447, 11.63, 6.613], [2.489, 3.851, 0.819], [13.071, 11.161, 10.653], [13.633, 8.15, 7.918], [9.558, 12.783, 11.97], [3.522, 8.315, 10.23], [5.482, 6.301, 3.076], [7.373, 8.683, 5.041], [3.028, 11.438, 12.547], [3.006, 10.394, 2.238], [4.728, 7.791, 0.073]]}}, "run_times": ["melt and quench on a learned NEP in LAMMPS, and an anneal on PET-MAD-S 1.6, 6 runs (100 atoms): 1,183 to 1,286 s each on 4 vCPUs (AMD EPYC).", "r²SCAN+rVV10 relaxation in VASP, 6 runs (100 atoms): 559 to 1,571 s each on 16 vCPUs (AMD EPYC, Intel Xeon).", "r²SCAN response to a field in VASP, 4 runs (100 atoms): 980 to 2,295 s each on 16 vCPUs (AMD EPYC, Intel Xeon).", "r²SCAN+rVV10 force constants in VASP, 3 runs (100 atoms): 618 to 935 s each on 16 vCPUs (AMD EPYC, Intel Xeon).", "r²SCAN+rVV10 elastic constants in VASP, 6 runs (100 atoms): 713 to 1,368 s each on 16 vCPUs (AMD EPYC, Intel Xeon).", "HSE06 levels in VASP, 4 runs (100 atoms): 134 to 216 s each on 16 vCPUs (AMD EPYC).", "r²SCAN optical spectrum in VASP, 4 runs (100 atoms): 541 to 644 s each on 16 vCPUs (AMD EPYC).", "r²SCAN+rVV10 force constants in VASP, with no result: 341 s on 16 vCPUs (AMD EPYC)."]}